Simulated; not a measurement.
{"formula": "Sn6SbSe3S2", "space_group": "C2/m", "property": "optical response and colour of a metal", "method": {"name": "r²SCAN+rVV10", "program": "dft", "known_error": "In our tests on 21 metals, its reflectance near 633 nm missed the measured one by 4 percentage points in the median, but by 19 to 28 in copper, TiN and AuAl₂, and in an earlier test by 38 in VN."}, "notes": ["The spectrum is that of independent particles, without local fields or spin–orbit coupling. The free electrons' damping isn't calculated, but taken as 0.1 eV. The transitions between bands are smeared by 0.1 eV, and their lifetimes, which would smooth peaks and dips, are left out.", "A reflectance is a flat surface's at normal incidence, and the colour is that of its mirror reflection in daylight. They and ε are means over polarisations. The film is free-standing and has that mean ε, and the sunlight is AM1.5G. The sphere is far smaller than the wavelength, and a value for a range is a mean over photon energy.", "The lowest plasmon is taken as the first energy at which ε₁ rises through zero with an ε₂ under 2, or under 5 if that zero is sharp. The strongest peak of energy loss can lie far higher. Over 8 eV ε₁ often grazes zero, so the plasmon can be many eV wide, and another zero could have counted. Its energy hasn't been tested against measurement."], "structure": {"cell": {"a": 7.194, "b": 12.756, "c": 7.268, "beta": 109.3}, "sites": [["Sn", "4i", 0.2516, 0, 0.7417], ["Sn", "8j", 0.2476, 0.3289, 0.7603], ["Sb", "2a", 0, 0, 0], ["Se", "2d", 0, 0.5, 0.5], ["Se", "4h", 0, 0.1554, 0.5], ["S", "4g", 0, 0.3249, 0]], "relaxed_in": "r²SCAN+rVV10", "starting_structure": "a calculated one from the Alexandria database"}, "values": {"unscreened_plasma_energy_of_free_electrons_eV": 3.15, "least_unscreened_plasma_energy_over_polarisations_eV": 2.63, "polarisation_of_plasmon_and_onset": "in the direction in which the crystal conducts best", "lowest_plasmon_eV": 15.6, "interband_onset_eV": null, "reflectance_percent": {"450 nm": 64, "550 nm": 63, "633 nm": 59, "650 nm": 58}, "permittivity_at_633_nm": {"ε1": 12, "ε2": 36}, "interband_ε2": {"0.5 eV": 33, "0.75 eV": 20, "1 eV": 19, "1.25 eV": 21, "1.5 eV": 28, "2 eV": 37, "3 eV": 18, "5 eV": 4.8}, "colour_CIELAB": {"L*": 83, "a*": -2, "b*": -1, "C*": 2}, "sunlight_absorbed_by_an_opaque_piece_percent": 42, "daylight_through_a_10_nm_film_percent": 11, "width_of_hyperbolic_range_eV": 0.0, "absorption_of_a_small_sphere_in_water_um2_per_um3": {"400 to 700 nm": 9.5, "700 to 1350 nm": 3.2}, "mean_interband_ε2_from_800_to_2500_nm": 23}, "ground_state": {"method": "r²SCAN+rVV10", "program": "dft", "energy_above_hull_meV_per_atom": 87, "magnetic_order": "none"}, "notes_on_the_results": {"notes": ["The free electrons' plasma energy is 3.15 eV (4.0 at 32° from c, 2.6 along b and 2.6 at 51° from a). The plasmon is given for light polarised in the direction in which the crystal conducts best. That polarisation's ε₁ first rises through zero at 0.98 eV, but with an ε₂ of 25 that is too damped to count as a plasmon. The lowest zero that is sharp, or has little loss, is the plasmon at 15.60 eV.", "Up to 8 eV, the mean ε₂ of the transitions between bands has local peaks of 38 at 2.1 eV and 4.3 at 7.3 eV. For light polarised in the direction in which the crystal conducts best, the ε₂ of the transitions between bands is already over 1 at 0.3 eV, the lowest energy that is looked at, so no onset is given. A clear window, in which it stays under 1 just above the plasmon, is looked for only where the plasmon lies under 5 eV.", "At 633 nm, depending on the polarisation, the reflectance runs from 56 to 62%, a contrast of 6 points.", "The absorption of a small sphere of it in water has no strong, clear peak between 0.5 and 5 eV, but rises to 105 μm² per μm³ by 5 eV. The sphere's plasmon needs ε₁ near −3.5 and a small ε₂.", "From 0.47 eV to 0.98 eV, ε₁ is negative for one polarisation and positive for another, and that is the widest of several such stretches. But to count as hyperbolic it has to be larger in size than ε₂ in both, and no such range is 0.05 eV wide. Within that stretch it comes nearest at 0.65 eV, where ε is −17 + 38i at 35° from a and 10 + 24i along b."]}, "run_times": {"this_property": ["r²SCAN+rVV10 single point with independent-particle optics (12 atoms, 192 k-points, 167 bands, k·p interpolation between the k-points): 59 s on 16 vCPUs (AMD EPYC)."]}}